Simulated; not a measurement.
{"material": "amorphous La₂O₃", "defect": "holes trapped by the film itself, singly and as a closed-shell pair", "method": "These results are calculated by density functional theory, in the hybrid HSE06 unless a key names another functional. The film is modelled by 6 periodic cells, with no surface, which were chosen from 9 for a low energy and a wide gap. First the learned potential PET-MAD-S 1.6 quenched them from the melt at about 400 K/ps, with springs to keep hot anions from pairing. r²SCAN then aged each by keeping whichever of over 100 local disturbances lowered it, and r²SCAN+rVV10 relaxed it to zero stress. Plain r²SCAN then relaxed its atoms once more. Each site is one cell, with the deepest trap that was found in it at each charge. A pair can lie elsewhere than a single carrier, or switch several bonds, so U needn't be one trap's. Our plane-wave PAW DFT code relaxed each charge at fixed volume and spin, first in r²SCAN (500 eV) from distorted starts and from the neighbouring charges' structures, and then in HSE06 (450 eV) from the best of those, at Γ. Spin–orbit coupling and zero-point motion are left out. Charged cells have Kumagai and Oba's correction, and vertical levels that of Gake et al., both in our own code, with the film's dielectric constants from perturbation theory in r²SCAN, at Γ in one to three of its cells.", "known_error": "In our tests, mostly on vacancies, H and main-group guests in oxides and nitrides, a site's thermodynamic level in HSE06 moved by 0.05 eV in VASP at the same structures (root mean square), by 0.2 in a cell four times as large, and by 0.2 with 60% more starts, which moved a mean of six sites by 0.1. Most hardly moved, and a few by 1 eV or more. Those starts moved HSE06's vertical levels by 0.4 eV, and formation energies in both HSE06 and r²SCAN by 0.2, apart from two sites in Si₃N₄. Where we compared them, HSE06's gaps of such cells lay from about 1.5 eV under measured ones (SiO₂ and AlN) to about 1 over (Nb₂O₅), so whether a level near an edge is in a real film's gap isn't settled.", "check_against_measurements": "In HSE06, eleven vertical levels in amorphous oxides were 0.9 eV from measured absorption, photoemission and detrapping energies (root mean square), which misses our bar of 0.6, though an absorption also has the attraction that these leave out. The error in a change was 1.2 eV, against 2.1 for predicting none. HSE06's thermodynamic levels in two silicate glasses failed against redox potentials in melts: under 80% of pairs were in order, and changes were worse than predicting none. A melt compensates each charge and these cells don't, and the errors follow the defect's charge, by about 1 eV for each unit.", "definitions": "A level is the Fermi level at which two relaxed charges are equal in energy, whatever barrier lies between them. A vertical level keeps the atoms of its first charge, and has no attraction between electron and hole. Each method's edges are its own highest filled and lowest empty levels of the same cell with nothing added. They can be tail states, and they and the film's own traps can lie on the miscoordinated atoms that a fast quench leaves. U is the level at which a charge gains an electron less that at which it loses one. A carrier counts as spread if under about half of it lies in a sphere of 15 atoms' volume. So small a cell can't hold a shallow, hydrogen-like state. A state with no unpaired electron is spin-restricted. Each method has its own state of each charge, which is the lowest that it found, except that one with a spread carrier has to be 0.7 eV lower to count. Charges that weren't tried can be lower, as the film itself can trap further carriers. A bond is any contact within 0.45 Å of the covalent radii's sum that no third atom bridges at over 80°. An atom's spin or share is that in its Voronoi cell.", "charges_tried": ["+2", "+1", "0"], "site": "3 of 6", "the_host_cells_atoms_by_number_of_bonds_in_r2scan": {"La": {"5": 4, "6": 26, "7": 11, "8": 1}, "O": {"3": 3, "4": 49, "5": 10, "6": 1}}, "structure_before_relaxing_made_from_the_r2scan_host": {"lattice_angstrom": [[12.016, 0.162, -0.108], [0.164, 12.496, -0.089], [-0.107, -0.09, 12.37]], "positions_angstrom": {"La1": [8.09, 1.04, 2.44], "La2": [10.42, 8.41, 5.29], "La3": [-0.1, 2.39, 2.33], "La4": [3.98, 11.62, 10.92], "La5": [6.99, 3.82, 8.95], "La6": [6.84, 1.63, 11.67], "La7": [10.46, 0.33, 5.22], "La8": [6.87, 6.96, 11.58], "La9": [8.24, 8.17, 2.29], "La10": [6.95, 2.65, 5.37], "La11": [9.88, 7.03, 9.17], "La12": [1.73, 8.96, 7.64], "La13": [0.61, 5.46, 6.5], "La14": [4.09, 5.59, 7.23], "La15": [5.44, 10.59, 2.0], "La16": [4.31, 4.54, 11.42], "La17": [10.5, 10.83, 1.85], "La18": [5.06, 8.24, 4.88], "La19": [2.74, 5.06, 3.24], "La20": [1.53, 2.1, 5.25], "La21": [10.28, 0.56, 11.14], "La22": [1.36, 2.12, 11.33], "La23": [0.82, 9.83, 11.17], "La24": [10.09, 4.97, 3.71], "La25": [1.81, 8.53, 3.94], "La26": [10.39, 3.1, 8.25], "La27": [7.29, 0.26, 8.06], "La28": [10.23, 10.38, 8.37], "La29": [7.69, 10.49, 11.68], "La30": [0.91, -0.04, 8.38], "La31": [6.61, 9.13, 8.41], "La32": [4.17, 1.62, 1.96], "La33": [3.94, 2.12, 8.11], "La34": [3.46, 7.8, 0.71], "La35": [1.84, 11.6, 1.88], "La36": [6.62, 4.45, 1.97], "La37": [7.77, 6.21, 6.21], "La38": [7.89, 10.69, 4.97], "La39": [4.38, 11.75, 5.57], "La40": [9.56, 4.2, 12.11], "La41": [11.58, 7.22, 1.03], "La42": [1.01, 6.06, 10.17], "O43": [9.82, 9.05, 0.65], "O44": [1.26, 7.61, 11.94], "O45": [11.86, 8.51, 9.18], "O46": [8.92, 2.59, 10.29], "O47": [5.72, 7.41, 7.06], "O48": [6.34, 10.86, 6.94], "O49": [0.58, 9.56, 2.28], "O50": [10.22, 6.06, 5.81], "O51": [6.15, 2.35, 3.12], "O52": [3.91, 8.79, 2.81], "O53": [0.32, 0.38, 3.64], "O54": [2.62, 3.73, 6.58], "O55": [11.26, 2.4, 12.38], "O56": [11.62, 11.53, 9.78], "O57": [3.37, 6.47, 4.98], "O58": [8.02, 0.51, 4.67], "O59": [4.53, 4.22, 9.1], "O60": [2.13, 6.62, 8.14], "O61": [2.72, 0.95, 9.76], "O62": [5.93, 1.59, 9.54], "O63": [8.09, 8.43, 10.17], "O64": [5.25, 2.86, 0.33], "O65": [6.81, 4.64, 11.18], "O66": [5.87, 10.48, 10.16], "O67": [5.72, 10.38, 4.26], "O68": [11.59, 5.16, 8.44], "O69": [8.32, 2.35, 7.31], "O70": [7.88, 10.73, 2.4], "O71": [11.08, 4.86, 1.6], "O72": [0.34, 4.13, 4.52], "O73": [11.8, 1.82, 9.55], "O74": [8.12, 6.11, 1.14], "O75": [1.67, 6.81, 2.33], "O76": [3.26, 9.58, 5.79], "O77": [7.74, 4.77, 4.2], "O78": [6.17, 4.46, 6.73], "O79": [0.59, 7.74, 5.82], "O80": [8.89, 12.37, 12.69], "O81": [10.71, 6.13, 11.22], "O82": [5.46, 1.21, 6.56], "O83": [3.86, 12.18, 3.16], "O84": [8.54, 5.4, 8.36], "O85": [1.99, 4.29, 11.29], "O86": [2.57, 0.61, 6.73], "O87": [9.27, 11.73, 6.82], "O88": [14.35, 10.63, 9.37], "O89": [2.57, 0.74, 0.43], "O90": [5.75, -0.14, 0.42], "O91": [3.02, 10.16, 12.54], "O92": [4.43, 5.47, 1.65], "O93": [7.6, 8.12, 4.58], "O94": [12.02, 11.83, 0.25], "O95": [8.65, 11.66, 9.81], "O96": [4.6, 6.82, 11.29], "O97": [10.21, 10.54, 4.2], "O98": [9.96, 2.22, 3.42], "O99": [6.44, 8.77, 0.72], "O100": [10.35, 7.37, 3.17], "O101": [0.09, 10.6, 7.09], "O102": [2.34, 2.74, 2.95], "O103": [8.15, 2.97, 0.99], "O104": [11.69, 1.76, 6.62], "O105": [8.92, 8.48, 7.31]}}, "gap_in_hse06_ev": 4.67, "gap_in_r2scan_ev": 3.67, "levels": [{"charges": "+2/+1", "above_valence_edge_in_hse06_ev": 1.56, "below_conduction_edge_in_hse06_ev": 3.11, "above_valence_edge_in_r2scan_ev": 0.72}, {"charges": "+1/0", "above_valence_edge_in_hse06_ev": 0.87, "below_conduction_edge_in_hse06_ev": 3.8, "above_valence_edge_in_r2scan_ev": 0.17}, {"charges": "+2/0", "above_valence_edge_in_hse06_ev": 1.21, "below_conduction_edge_in_hse06_ev": 3.45, "above_valence_edge_in_r2scan_ev": 0.45}], "vertical_levels": [{"from_charge": "+1", "to_charge": "0", "above_valence_edge_in_hse06_ev": 2.46, "below_conduction_edge_in_hse06_ev": 2.2}], "u_by_charge_in_hse06_ev": {"+1": -0.69}, "states_in_hse06": [{"charge": "+2", "unpaired_electrons": 0, "carriers": "bound", "lowest_of_the_charges_tried_at_fermi_levels": "below 1.21 eV", "correction_included_in_hse06_ev": 0.21, "new_bonds_between_anions": ["O98–O103 at 1.46 Å"], "trapped_pairs": [{"what": "two holes, in a new bond", "mainly_on": [{"atom": "O98", "bonds": "O at 1.46, La at 2.46, La at 2.77, La at 2.84 Å"}, {"atom": "O103", "bonds": "O at 1.46, La at 2.49, La at 2.51, La at 2.52, La at 2.75 Å"}]}], "other_minima": [{"uncorrected_energy_over_this_in_hse06_ev": 0.1, "unpaired_electrons": 0}], "unpaired_electrons_tried_in_either_method": [0], "starts": {"HSE06": 2, "r²SCAN": 19}, "largest_force_ev_per_angstrom": 0.02, "relaxed_positions_of_atoms_that_moved_over_0.15_angstrom": {"La1": [7.78, 0.78, 2.39], "La3": [0.13, 2.54, 2.17], "La4": [4.12, 11.55, 10.73], "La7": [10.63, -0.04, 5.39], "La19": [2.8, 5.19, 3.35], "La20": [1.43, 2.18, 5.34], "La22": [1.35, 2.25, 11.23], "La27": [7.23, 0.14, 8.14], "La32": [4.06, 1.77, 2.09], "La36": [6.61, 4.46, 2.13], "O49": [0.59, 9.78, 2.47], "O53": [0.06, 0.61, 3.55], "O55": [11.29, 2.52, 12.27], "O57": [3.48, 6.52, 5.06], "O58": [8.38, 0.58, 4.54], "O64": [5.38, 2.84, 0.47], "O65": [6.9, 4.54, 11.29], "O66": [5.96, 10.52, 10.0], "O69": [8.26, 2.25, 7.45], "O71": [11.19, 4.95, 1.55], "O72": [0.15, 4.08, 4.57], "O74": [8.05, 6.14, 1.3], "O87": [9.15, 11.6, 6.81], "O89": [2.0, 1.38, 0.91], "O91": [3.02, 10.37, 12.52], "O96": [4.63, 6.73, 11.42], "O97": [10.11, 10.41, 4.17], "O98": [9.39, 2.64, 2.34], "O101": [0.01, 10.73, 6.99], "O102": [2.44, 2.91, 3.25], "O103": [8.43, 2.95, 1.28]}}, {"charge": "+1", "unpaired_electrons": 1, "carriers": "bound", "correction_included_in_hse06_ev": 0.05, "atoms_with_most_spin": [{"atom": "O98", "spin": 0.87, "bonds": "La at 2.49, La at 2.49, La at 2.67 Å"}], "other_minima": [{"uncorrected_energy_over_this_in_hse06_ev": 0.13, "unpaired_electrons": 1}, {"uncorrected_energy_over_this_in_hse06_ev": 0.23, "unpaired_electrons": 1}, {"uncorrected_energy_over_this_in_hse06_ev": 0.3, "unpaired_electrons": 1}, {"uncorrected_energy_over_this_in_hse06_ev": 2.37, "unpaired_electrons": 1}], "unpaired_electrons_tried_in_either_method": [1], "starts": {"HSE06": 8, "r²SCAN": 14}, "largest_force_ev_per_angstrom": 0.011, "relaxed_positions_of_atoms_that_moved_over_0.15_angstrom": {"La3": [0.21, 2.53, 2.19], "La4": [4.1, 11.52, 10.74], "La7": [10.66, -0.02, 5.39], "La19": [2.86, 5.19, 3.31], "La31": [6.72, 9.07, 8.32], "La32": [4.1, 1.73, 2.08], "O49": [0.6, 9.76, 2.47], "O53": [0.21, 0.59, 3.62], "O58": [8.39, 0.6, 4.58], "O66": [5.94, 10.48, 10.01], "O70": [7.84, 10.88, 2.4], "O87": [9.19, 11.61, 6.81], "O89": [2.04, 1.32, 0.91], "O90": [5.75, -0.23, 0.26], "O91": [3.0, 10.33, 12.51], "O98": [9.9, 2.45, 2.93], "O101": [0.03, 10.74, 7.0], "O102": [2.52, 2.9, 3.26]}}, {"charge": "0", "unpaired_electrons": 0, "lowest_of_the_charges_tried_at_fermi_levels": "above 1.21 eV", "unpaired_electrons_tried_in_either_method": [0], "starts": {"HSE06": 2, "r²SCAN": 7}, "largest_force_ev_per_angstrom": 0.036, "relaxed_positions_of_atoms_that_moved_over_0.15_angstrom": {"La1": [8.34, 1.24, 2.44], "La3": [0.14, 2.46, 2.28], "La4": [4.09, 11.47, 10.75], "La7": [10.64, 0.09, 5.35], "La31": [6.74, 9.09, 8.29], "La32": [4.14, 1.71, 2.11], "O49": [0.58, 9.66, 2.4], "O58": [8.28, 0.58, 4.64], "O66": [5.91, 10.38, 10.02], "O89": [2.08, 1.26, 0.95], "O90": [5.74, -0.32, 0.18], "O98": [10.11, 2.47, 3.2], "O101": [0.06, 10.76, 7.03], "O102": [2.58, 2.86, 3.31]}}]}